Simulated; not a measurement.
{"formula": "In3Ga2Sn4", "space_group": "C2/c", "property": "relaxed structure and formation energy", "method": {"name": "r²SCAN", "program": "dft", "known_error": "On alloys and other crystals with few anions or none in our tests, it missed measured formation enthalpies by 0.05 eV per atom and volumes by 1.5% on average. Its competing phases and elements may have used any of our builds. Put on one zero, their energies agreed within 0.13 meV per atom in nine of ten, but about one magnetic run in fifty ended in another state."}, "notes": ["The values with spin–orbit coupling rest on a further run, with no atom moved. All the others leave it out.", "The hull is built from a list of measured and predicted phases of these elements, in the same method. Most of those were relaxed by a learned potential and then loosely by DFT, which in a few left the potential's cell as it was.", "The states at the Fermi level are averaged over about 0.1 eV.", "A label such as In1 counts that element's sites, in the structure's order.", "The formation energy is relative to tetragonal In, α-Ga and grey Sn.", "Our list of phases has no other structure of this formula, so none was compared.", "r²SCAN puts grey tin, the reference for Sn, about 0.1 eV per atom too far below white tin, the metal (against the real difference in Mehl et al., arXiv:2010.07168). So a metal's formation energy can be about 0.1 eV too high for each Sn atom, as our fit to measured intermetallics also finds, with a wide scatter. That changes its energy above the hull only where elemental Sn is a competing phase."], "caution": "Some of these results are doubtful; see the notes after them.", "structure": {"cell": {"a": 13.71, "b": 11.532, "c": 6.788, "beta": 117.33}, "sites": [["In", "4e", 0, -0.0381, 0.25], ["In", "8f", 0.0758, 0.4007, 0.0722], ["Ga", "8f", 0.2645, 0.1191, 0.4761], ["Sn", "8f", 0.0797, 0.202, 0.4989], ["Sn", "8f", 0.2401, 0.1242, 0.0494]], "relaxed_in": "r²SCAN", "before_relaxation": {"source": "a calculated one from the Alexandria database", "space_group": "C2/c", "cell": {"a": 13.523, "b": 11.628, "c": 6.648, "beta": 113.18}, "sites": [["In", "4e", 0, 0.0176, 0.25], ["In", "8f", 0.0954, 0.4283, 0.1551], ["Ga", "8f", 0.2256, 0.1353, 0.4413], ["Sn", "8f", 0.072, 0.2384, 0.5924], ["Sn", "8f", 0.229, 0.1175, 0.0239]]}}, "values": {"formation_energy_eV_per_atom": 0.101, "energy_above_hull_meV_per_atom": 101, "cohesive_energy_eV_per_atom": 2.78, "band_gap_eV": 0.0, "states_at_fermi_level_per_eV_per_atom": 0.36, "unenhanced_sommerfeld_coefficient_mJ_per_K2_per_mol_of_atoms": 0.85, "density_g_per_cm3": 6.68, "volume_Å3_per_atom": 26.48, "magnetic_order": "none", "formation_energy_with_spin_orbit_eV_per_atom": 0.102, "band_gap_with_spin_orbit_eV": 0.0, "states_at_fermi_level_with_spin_orbit_per_eV_per_atom": 0.36, "dimensions_of_bonding": 3, "is_polar": false, "nearest_neighbours_Å": {"Ga–Sn": 2.76, "In–Ga": 2.84, "In–Sn": 3.01}, "neighbours": {"In1": "6 Sn (2 at 3.06, 2 at 3.13 and 2 at 3.17 Å) and 2 In at 3.51 Å", "In2": "2 Ga at 2.84 and 3.45 Å, 1 In at 2.94 Å and 2 Sn at 3.01 Å", "Ga": "4 Sn at 2.76 to 2.92 Å, 2 In at 2.84 and 3.45 Å and 1 Ga at 3.08 Å", "Sn1": "2 Ga at 2.78 and 2.92 Å, 3 In (1 at 3.01, 1 at 3.06 and 1 at 3.17 Å) and 3 Sn (1 at 3.07, 1 at 3.47 and 1 at 3.54 Å)", "Sn2": "2 Ga at 2.76 and 2.90 Å, 2 In at 3.01 and 3.13 Å and 3 Sn (1 at 3.02, 1 at 3.47 and 1 at 3.54 Å)"}, "lowest_mixture_of_other_formulas": [{"formula": "Sn", "share_of_atoms": 0.444}, {"formula": "In", "share_of_atoms": 0.333}, {"formula": "Ga", "share_of_atoms": 0.222}], "energy_above_that_mixture_meV_per_atom": 101}, "notes_on_the_results": {"notes": ["DFT reaches this structure both by itself and after a learned potential has taken the relaxation's first steps. No distortion of lower symmetry was looked for, except any that an order of spins or orbitals brings, so the crystal may be unstable against one.", "The crystal's relaxation moved far from the starting structure.", "No moments survive from a start with parallel spins."]}, "run_times": {"relaxation_and_ground_state": ["The learned potential PET-MAD, first guess at the structure, which DFT may not use (18 atoms): 16 s on 4 vCPUs (AMD EPYC).", "r²SCAN single point, 2 runs (18 atoms, 24 k-points, spin-polarised): 52 to 63 s each on 4 vCPUs (Intel Xeon).", "r²SCAN single point, 6 runs (18 atoms): from 12 s (75 k-points, light settings) to 32 s (180 k-points) on 16 vCPUs (Intel Xeon), summing to 2.0 min.", "r²SCAN relaxation, 5 runs (18 atoms): from 28 s (32 k-points, 9 steps) to 1.9 min (180 k-points, 10 steps) on 16 vCPUs (Intel Xeon), summing to 5.8 min.", "r²SCAN single point with band energies (18 atoms, 96 k-points, bands at 173 k-points): 36 s on 16 vCPUs (Intel Xeon).", "r²SCAN single point with density of states (18 atoms, 45 k-points, 360-point k-mesh for the density of states): 25 s on 16 vCPUs (Intel Xeon).", "r²SCAN+SOC single point with density of states (18 atoms, 45 k-points, 360-point k-mesh for the density of states): 1.9 min on 16 vCPUs (Intel Xeon).", "Together these used 3.0 vCPU-hours."]}}